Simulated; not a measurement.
{"material": "amorphous WO₃", "defect": "interstitial Cu", "method": "These results are calculated by density functional theory, in the hybrid HSE06 unless a key names another functional. The film is modelled by 6 periodic cells, with no surface, which were chosen from 7 for a low energy and a wide gap. First the learned potential PET-MAD-S 1.6 quenched them from the melt at about 70 K/ps, with springs to keep hot anions from pairing. r²SCAN then aged each by keeping whichever of over 100 local disturbances lowered it, and r²SCAN+rVV10 relaxed it to zero stress. Plain r²SCAN then relaxed its atoms once more. Each site is a random hollow of a cell. The film only relaxes about the defect, and isn't melted or annealed with it, so an impurity that was there during growth may be bonded otherwise. The search can move the defect by a bond or more, and to another place at each charge. Our plane-wave PAW DFT code relaxed each charge at fixed volume and spin, first in r²SCAN (500 eV) from distorted starts and from the neighbouring charges' structures, and then in HSE06 (450 eV) from the best of those, and at some sites also from the bond that two holes make in the cell with nothing added, at Γ. Spin–orbit coupling and zero-point motion are left out. Charged cells have Kumagai and Oba's correction, and vertical levels that of Gake et al., both in our own code, with the film's dielectric constants from perturbation theory in r²SCAN, at Γ in one to three of its cells. A carrier that is trapped away from the defect gets a point charge of its own, even in a neutral cell. Where such a neutral has one pair and no spin, the defect's point charge is shifted by the dipole of the ions' moves. With a distant carrier the correction is rough, and can be off by more than the error stated below.", "known_error": "In our tests, mostly on vacancies, H and main-group guests in oxides and nitrides, a site's thermodynamic level in HSE06 moved by 0.05 eV in VASP at the same structures (root mean square), by 0.2 in a cell four times as large, and by 0.2 with 60% more starts, which moved a mean of six sites by 0.1. Most hardly moved, and a few by 1 eV or more. Those starts moved HSE06's vertical levels by 0.4 eV, and formation energies in both HSE06 and r²SCAN by 0.2, apart from two sites in Si₃N₄. Where we compared them, HSE06's gaps of such cells lay from about 1.5 eV under measured ones (SiO₂ and AlN) to about 1 over (Nb₂O₅), so whether a level near an edge is in a real film's gap isn't settled.", "check_against_measurements": "In HSE06, eleven vertical levels in amorphous oxides were 0.9 eV from measured absorption, photoemission and detrapping energies (root mean square), which misses our bar of 0.6, though an absorption also has the attraction that these leave out. The error in a change was 1.2 eV, against 2.1 for predicting none. HSE06's thermodynamic levels in two silicate glasses failed against redox potentials in melts: under 80% of pairs were in order, and changes were worse than predicting none. A melt compensates each charge and these cells don't, and the errors follow the defect's charge, by about 1 eV for each unit.", "definitions": "A level is the Fermi level at which two relaxed charges are equal in energy, whatever barrier lies between them. A vertical level keeps the atoms of its first charge, and has no attraction between electron and hole. Each method's edges are its own highest filled and lowest empty levels of the same cell with nothing added. They can be tail states, and they and the film's own traps can lie on the miscoordinated atoms that a fast quench leaves. U is the level at which a charge gains an electron less that at which it loses one. It is given only at sites where every carrier is on or beside the defect, and the spin on the Cu changes in both steps with no bond between anions made or broken, so its mean needn't be the difference of the mean levels. A carrier counts as spread if under about half of it lies in a sphere of 15 atoms' volume. So small a cell can't hold a shallow, hydrogen-like state. A state with no unpaired electron is spin-restricted. Each method has its own state of each charge, which is the lowest that it found before any correction, except that one with a spread carrier has to be 0.7 eV lower to count, and one with a carrier trapped elsewhere 0.5 eV. Charges that weren't tried can be lower, as the film itself can trap further carriers. A bond is any contact within 0.45 Å of the covalent radii's sum that no third atom bridges at over 80°. But two cations, or two anions, that have two N or O neighbours in common count as bonded only if they share a filled orbital near the gap. Formation energies have the Fermi level at the method's own valence edge, and exchange atoms with fcc Cu. They leave out what the glass itself gained, where undoing the defect shows a gain. If the Cu held all the change, its formal valence would be the charge.", "charges_tried": ["+3", "+2", "+1", "0", "−1"], "sites": 6, "levels": [{"charges": "+3/+2", "above_valence_edge_in_hse06_ev": {"mean": 0.82, "standard_deviation": 0.43, "sites": 6}, "below_conduction_edge_in_hse06_ev": {"mean": 2.95, "standard_deviation": 0.52, "sites": 6}, "above_valence_edge_by_site_in_hse06_ev": [0.64, 0.7, 0.65, 0.29, 1.51, 1.11], "above_valence_edge_where_all_carriers_are_on_or_beside_the_defect_in_hse06_ev": {"mean": 0.53, "standard_deviation": 0.21, "sites": 3}, "above_valence_edge_in_r2scan_ev": {"mean": 0.22, "standard_deviation": 0.43, "sites": 6}, "notes_on_hse06": ["At 3 of the 6 sites a carrier lies mainly on the film's atoms beyond the defect's first neighbours at charge +3, in a trap that the film has anyway or that the defect made.", "At 1 of the 6 sites the spin changes on the atoms beside the Cu, and hardly on the Cu itself."]}, {"charges": "+2/+1", "above_valence_edge_in_hse06_ev": {"mean": 2.47, "standard_deviation": 0.26, "sites": 6}, "below_conduction_edge_in_hse06_ev": {"mean": 1.3, "standard_deviation": 0.25, "sites": 6}, "above_valence_edge_by_site_in_hse06_ev": [2.66, 2.34, 2.34, 2.44, 2.16, 2.88], "above_valence_edge_in_r2scan_ev": {"mean": 1.52, "standard_deviation": 0.24, "sites": 6}}, {"charges": "+1/0", "above_valence_edge_in_hse06_ev": {"mean": 3.36, "standard_deviation": 0.16, "sites": 6}, "below_conduction_edge_in_hse06_ev": {"mean": 0.41, "standard_deviation": 0.1, "sites": 6}, "above_valence_edge_by_site_in_hse06_ev": [3.44, 3.43, 3.06, 3.5, 3.32, 3.38], "above_valence_edge_where_all_carriers_are_on_or_beside_the_defect_in_hse06_ev": {"mean": 3.32, "sites": 1}, "above_valence_edge_in_r2scan_ev": {"mean": 2.63, "standard_deviation": 0.22, "sites": 6}, "notes_on_hse06": ["At 5 of the 6 sites a carrier lies mainly on the film's atoms beyond the defect's first neighbours at charge 0, in a trap that the film has anyway or that the defect made.", "At 1 of the 6 sites the spin changes on the atoms beside the Cu, and hardly on the Cu itself."]}, {"charges": "0/−1", "above_valence_edge_in_hse06_ev": null, "below_conduction_edge_in_hse06_ev": null, "above_valence_edge_by_site_in_hse06_ev": [3.65, 3.61, 3.42, 3.49, null, 3.44], "above_valence_edge_in_r2scan_ev": {"mean": 2.68, "standard_deviation": 0.28, "sites": 6}, "notes_on_hse06": ["At 5 of the 6 sites a carrier lies mainly on the film's atoms beyond the defect's first neighbours at charge 0 and −1, in a trap that the film has anyway or that the defect made.", "At 1 of the 6 sites there is no value, as our model of point charges can't reliably place the carriers of charge −1."]}, {"charges": "+1/−1", "above_valence_edge_in_hse06_ev": null, "below_conduction_edge_in_hse06_ev": null, "above_valence_edge_by_site_in_hse06_ev": [3.54, 3.52, 3.24, 3.5, null, 3.41], "above_valence_edge_in_r2scan_ev": {"mean": 2.65, "standard_deviation": 0.17, "sites": 6}, "notes_on_hse06": ["At 5 of the 6 sites a carrier lies mainly on the film's atoms beyond the defect's first neighbours at charge −1, in a trap that the film has anyway or that the defect made.", "At 1 of the 6 sites there is no value, as our model of point charges can't reliably place the carriers of charge −1."]}], "vertical_levels": [{"from_charge": "+3", "to_charge": "+2", "above_valence_edge_in_hse06_ev": {"mean": 2.18, "standard_deviation": 0.12, "sites": 3}, "below_conduction_edge_in_hse06_ev": {"mean": 1.59, "standard_deviation": 0.23, "sites": 3}, "above_valence_edge_by_site_in_hse06_ev": [2.25, null, 2.24, 2.03, null, null], "notes_on_hse06": ["At 3 of the 6 sites there is no value, as a carrier lay away from the defect, the orbital nearest the gap wasn't the defect's, the changed state wasn't found on it, or a calculation failed. Any mean leaves such sites out."]}, {"from_charge": "+2", "to_charge": "+1", "above_valence_edge_in_hse06_ev": {"mean": 3.35, "standard_deviation": 0.23, "sites": 6}, "below_conduction_edge_in_hse06_ev": {"mean": 0.42, "standard_deviation": 0.2, "sites": 6}, "above_valence_edge_by_site_in_hse06_ev": [3.58, 3.22, 3.14, 3.44, 3.08, 3.62]}, {"from_charge": "+1", "to_charge": "+2", "above_valence_edge_in_hse06_ev": {"mean": 1.38, "standard_deviation": 0.34, "sites": 6}, "below_conduction_edge_in_hse06_ev": {"mean": 2.38, "standard_deviation": 0.37, "sites": 6}, "above_valence_edge_by_site_in_hse06_ev": [1.66, 0.94, 1.4, 1.36, 1.08, 1.86]}, {"from_charge": "0", "to_charge": "+1", "above_valence_edge_in_hse06_ev": {"mean": 2.2, "sites": 1}, "below_conduction_edge_in_hse06_ev": {"mean": 1.39, "sites": 1}, "above_valence_edge_by_site_in_hse06_ev": [null, null, null, null, 2.2, null], "notes_on_hse06": ["At 5 of the 6 sites there is no value, as a carrier lay away from the defect, the orbital nearest the gap wasn't the defect's, the changed state wasn't found on it, or a calculation failed. Any mean leaves such sites out."]}], "u_by_charge_in_hse06_ev": {"+2": {"mean": 1.85, "standard_deviation": 0.23, "sites": 2}}, "states_in_hse06": [{"charge": "+3", "sites_by_where_its_carriers_lie": {"on or beside the defect": 3, "some trapped elsewhere in the film": 3}, "sites_where_it_is_the_lowest_of_the_charges_tried_somewhere_in_the_gap": 5, "sites_where_the_lowest_charge_is_unknown_as_one_has_no_energy": 1, "sites_by_unpaired_electrons": {"0": 3, "2": 3}, "sites_by_element_with_most_spin": {"O": 3}, "sites_with_a_new_bond_between_anions": {"O–O": 1}, "the_guests_spin_and_bonds_are_of": "the 3 of these sites with no carrier elsewhere", "spin_on_the_added_Cu_where_the_state_has_unpaired_electrons": {"mean": 0.82, "sites": 1}, "bonds_of_the_added_Cu": {"O": {"mean_number": 4.0, "mean_length_angstrom": 1.9}}, "formation_energy_in_r2scan_ev": {"mean": -4.19, "standard_deviation": 0.42, "sites": 6}}, {"charge": "+2", "sites_by_where_its_carriers_lie": {"on or beside the defect": 6}, "sites_where_it_is_the_lowest_of_the_charges_tried_somewhere_in_the_gap": 5, "sites_where_the_lowest_charge_is_unknown_as_one_has_no_energy": 1, "sites_by_unpaired_electrons": {"1": 6}, "sites_by_element_with_most_spin": {"Cu": 6}, "spin_on_the_added_Cu_where_the_state_has_unpaired_electrons": {"mean": 0.79, "standard_deviation": 0.01, "sites": 6}, "bonds_of_the_added_Cu": {"O": {"mean_number": 3.5, "mean_length_angstrom": 1.9}}, "formation_energy_in_r2scan_ev": {"mean": -3.97, "standard_deviation": 0.35, "sites": 6}}, {"charge": "+1", "sites_by_where_its_carriers_lie": {"on or beside the defect": 6}, "sites_where_it_is_the_lowest_of_the_charges_tried_somewhere_in_the_gap": 5, "sites_where_the_lowest_charge_is_unknown_as_one_has_no_energy": 1, "sites_by_unpaired_electrons": {"0": 6}, "bonds_of_the_added_Cu": {"O": {"mean_number": 3.2, "mean_length_angstrom": 1.98}}, "formation_energy_in_r2scan_ev": {"mean": -2.45, "standard_deviation": 0.2, "sites": 6}}, {"charge": "0", "sites_by_where_its_carriers_lie": {"some trapped elsewhere in the film": 5, "on or beside the defect": 1}, "sites_where_it_is_the_lowest_of_the_charges_tried_somewhere_in_the_gap": 4, "sites_where_the_lowest_charge_is_unknown_as_one_has_no_energy": 1, "sites_by_unpaired_electrons": {"1": 6}, "sites_by_element_with_most_spin": {"W": 6}, "the_guests_spin_and_bonds_are_of": "the 1 of these sites with no carrier elsewhere", "spin_on_the_added_Cu_where_the_state_has_unpaired_electrons": {"mean": -0.01, "sites": 1}, "bonds_of_the_added_Cu": {"O": {"mean_number": 2.0, "mean_length_angstrom": 1.84}}, "formation_energy_in_r2scan_ev": {"mean": 0.17, "standard_deviation": 0.28, "sites": 6}}, {"charge": "−1", "sites_by_where_its_carriers_lie": {"some trapped elsewhere in the film": 6}, "sites_where_it_is_the_lowest_of_the_charges_tried_somewhere_in_the_gap": 5, "sites_where_the_lowest_charge_is_unknown_as_one_has_no_energy": 1, "sites_by_unpaired_electrons": {"2": 6}, "sites_by_element_with_most_spin": {"W": 6}, "spin_on_the_added_Cu_where_the_state_has_unpaired_electrons": {"mean": 0.0, "standard_deviation": 0.0, "sites": 6}, "bonds_of_the_added_Cu": {"O": {"mean_number": 3.2, "mean_length_angstrom": 2.0}}, "formation_energy_in_r2scan_ev": {"mean": 2.85, "standard_deviation": 0.39, "sites": 6}}], "film": {"cells": 6, "atoms_in_a_cell": {"O": 81, "W": 27}, "atoms_of_all_its_cells_by_number_of_bonds_in_r2scan": {"O": {"1": 110, "2": 355, "3": 20, "4": 1}, "W": {"4": 9, "5": 70, "6": 83}}, "density_in_r2scan_rvv10_g_per_cm3": 5.28, "static_dielectric_constant_in_r2scan": 15.91, "electronic_dielectric_constant_in_r2scan": 3.56, "gap_in_hse06_ev": 3.77, "gap_in_r2scan_ev": 2.71, "cells_found_to_trap_one_hole_stably_with_nothing_added_in_hse06": "6 of 6", "level_of_that_hole_above_valence_edge_in_hse06_ev": {"mean": 0.99, "standard_deviation": 0.1, "sites": 6}, "cells_found_to_trap_one_electron_stably_with_nothing_added_in_hse06": "6 of 6", "level_of_that_electron_above_valence_edge_in_hse06_ev": {"mean": 3.38, "standard_deviation": 0.18, "sites": 6}}, "run_times": ["a batch of r²SCAN relaxations in our DFT code, 196 runs (108 to 109 atoms): 13 to 1,179 s each on 16 vCPUs (AMD EPYC, Intel Xeon).", "a batch of HSE06 relaxations in our DFT code, 52 runs (108 to 109 atoms): 62 to 1,534 s each on 16 vCPUs (AMD EPYC, Intel Xeon).", "a batch of HSE06 single points in our DFT code, 6 runs (109 atoms): 182 to 341 s each on 16 vCPUs (AMD EPYC).", "a further HSE06 relaxation in our DFT code, 2 runs (109 atoms): 135 to 401 s each on 16 vCPUs (Intel Xeon).", "a further r²SCAN relaxation in our DFT code, 2 runs (109 atoms): 109 to 284 s each on 16 vCPUs (Intel Xeon)."]}